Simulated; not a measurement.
{"material": "amorphous Ti₆₂Mg₃₈ oxide", "nominal_atomic_percent": {"Mg": 14.5, "O": 61.83, "Ti": 23.66}, "how_its_cells_were_made": "The learned potential PET-MAD-S 1.6 cooled 6 melts of about 101 atoms (starting temperature 2800 to 3300 K) at 61 to 73 K/ps, with its pressure corrected to DFT's, to 45% of their starting temperature, and then to 300 K in a few ps. VASP, in r²SCAN+rVV10 without spin, then relaxed each glass's atoms and volume at 0 K. Springs kept the hot anions from pairing. So fast a quench leaves more disorder than a real glass has, and the composition may really crystallise or unmix.", "cells": 6, "density": {"method": "The volume that VASP's r²SCAN+rVV10 gave after the learned potential's quench.", "known_error": "It was 4% from the measured density (root mean square) in 45 oxide glasses and dense films.", "g_per_cm3": 3.71}, "thermal_conductivity": {"method": "Calculated by the harmonic theory of Allen and Feldman, in r²SCAN+rVV10 without spin, by our plane-wave PAW DFT code. That relaxed each cell's atoms again at its volume, to 0.003 eV/Å, and found its force constants by perturbation theory, at 500 eV and Γ. They were interpolated to 4×4×4 wavevectors, with the long-ranged forces of the Born charges. A mode's diffusivity sums its couplings to the others by the heat flux, and we gave that sum's delta function a Gaussian's standard deviation of 1.2 meV, which is four spacings of the lower half of the modes. The modes have Bose–Einstein statistics, and the structure is frozen at every temperature. Anharmonicity, the long free paths of sound waves, any electrons' heat and a film's interfaces are left out.", "known_error": "It usually reads low, and it failed its check on films. For about 55 bulk oxide glasses at room temperature, it gave a median 0.8 of the measured value, and 0.65 to 1.1 for eight in ten. About a quarter of those were measured as diffusivities, which we multiplied by our own heat capacities. For 19 oxide and nitride films the median was 0.8 too, but that range was 0.5 to 1.6, and it predicted the changes between one laboratory's films no better than assuming none. In–Zn and In–Ga–Zn oxides read 0.45 to 0.75, and no oxide of Hf or Zr could be checked. Other temperatures are nearly unchecked, and the cold values can be much lower still, as Si₃N₄'s was at 100 K.", "numerical_tests": "In tests on three to fourteen oxide cells each, other k-points, a higher cutoff or HSE06 moved the value at 300 K by under 2%. Twice the atoms moved Al₂O₃'s by 2%, and SiO₂'s by −1 ± 8%. VASP's force constants, with our own sum, agreed within 3% in two cells.", "cautions": ["Some of these results are doubtful; see the notes after them."], "at_300_k_w_per_m_k": 1.3, "its_standard_error_over_the_cells": 0.03, "by_cell_at_300_k_w_per_m_k": {"1": 1.28, "2": 1.19, "3": 1.32, "4": 1.39, "5": 1.34, "6": 1.3}, "thermal_diffusivity_at_300_k_mm2_per_s": 0.479, "by_temperature_w_per_m_k": {"100 K": 0.566, "150 K": 0.851, "200 K": 1.06, "250 K": 1.2, "300 K": 1.3, "400 K": 1.43, "500 K": 1.5, "600 K": 1.54}, "notes_on_the_results": {"cautions": ["In cell 3, halving or doubling the Gaussian changes the value at 100 K by 10%."]}}, "minimum_thermal_conductivity": {"method": "Cahill and Pohl's formula, for comparison, with the speeds of sound from Voigt's averages of VASP's r²SCAN+rVV10 elastic constants. For those a learned potential proposed how the ions follow a strain.", "known_error": "For about 75 oxides and nitrides, the value at 300 K was a median 1.0 times the measured one, and 0.7 to 1.6 for eight in ten. Such cells' Young's moduli average about a fifth under the measured ones, so the speeds are probably a tenth low.", "longitudinal_and_transverse_speeds_km_per_s": [6.9, 3.62], "at_300_k_w_per_m_k": 1.3, "at_high_temperature_w_per_m_k": 1.6}, "thermodynamics": {"method": "Our harmonic sums over the same r²SCAN+rVV10 modes of our DFT code, at constant volume.", "known_error": "They weren't checked against measurements. They leave out anharmonicity, expansion, the glass transition and the configurational entropy.", "heat_capacity_j_per_g_k": {"100 K": 0.25, "150 K": 0.419, "200 K": 0.555, "250 K": 0.658, "300 K": 0.733, "400 K": 0.83, "500 K": 0.886, "600 K": 0.919}, "vibrational_entropy_at_300_k_j_per_k_and_mole_of_atoms": 16.7, "zero_point_energy_mev_per_atom": 74.5}, "vibrations": {"method": "Our sums over the same harmonic r²SCAN+rVV10 modes and Allen–Feldman diffusivities of our DFT code, with the cells pooled. A participation ratio is 1 where all atoms share a mode's energy equally.", "known_error": "They weren't checked against measurements. In four cells of various glasses, VASP's wavenumbers agreed within about 5 cm⁻¹ (root mean square). So small a cell describes the lowest band poorly, and overstates a localised mode's participation ratio.", "columns": ["per cent of the modes", "their mean diffusivity in mm²/s", "per cent of the conductivity at 300 K", "their mean participation ratio at Γ", "per cent of the infrared intensity at Γ, by the Born charges of every cell"], "by_wavenumber_per_cm": {"0 to 50": [0.6, 1.88, 3.5, 0.21, 0.0], "50 to 100": [3.5, 0.826, 8.3, 0.35, 1.1], "100 to 150": [6.3, 0.649, 11.3, 0.44, 1.4], "150 to 200": [8.2, 0.559, 12.5, 0.45, 3.1], "200 to 250": [9.1, 0.534, 12.6, 0.46, 5.8], "250 to 300": [8.9, 0.501, 11.2, 0.48, 7.7], "300 to 350": [8.8, 0.473, 9.8, 0.49, 9.5], "350 to 400": [8.5, 0.428, 8.1, 0.48, 12.3], "400 to 450": [8.0, 0.376, 6.2, 0.46, 10.7], "450 to 500": [7.5, 0.326, 4.7, 0.42, 10.8], "500 to 550": [6.6, 0.29, 3.3, 0.39, 8.7], "550 to 600": [5.4, 0.288, 2.5, 0.34, 7.6], "600 to 650": [4.6, 0.296, 2.0, 0.32, 7.9], "650 to 700": [3.4, 0.296, 1.3, 0.32, 4.9], "700 to 750": [2.8, 0.304, 1.0, 0.27, 2.6], "750 to 800": [3.0, 0.308, 0.9, 0.27, 2.6], "800 to 850": [2.5, 0.298, 0.7, 0.19, 1.8], "850 to 900": [1.6, 0.228, 0.3, 0.11, 0.9], "900 to 950": [0.4, 0.147, 0.0, 0.04, 0.6], "950 to 1000": [0.1, 0.031, 0.0, 0.02, 0.1]}}, "dielectric_response": {"method": "Perturbation theory in r²SCAN+rVV10 by our DFT code, on a shifted 2×2×2 mesh, with the ions' part from the harmonic modes at Γ. One soft mode can dominate that part in a cell, so these are medians over every cell.", "known_error": "These weren't themselves checked against measurements. In 356 oxide cells both constants were a median 2% above those of a method in VASP, whose static constant erred by about 25% against measured oxides. That one was 1.6 to 1.8 times too high for five of nine films with much La or Zr, and only 0.4 to 0.6 of the four highest measured constants, those of Nb₂O₅, SrTa₂O₆, LaLuO₃ and a bismuth borate.", "electronic_dielectric_constant": 4.61, "static_dielectric_constant": 23.3, "mean_born_charges_e": {"Mg": 2.28, "O": -2.36, "Ti": 4.76}}, "run_times": ["r²SCAN+rVV10 relaxation, perturbation theory with a field and Allen–Feldman sums in our DFT code, 6 runs (100 to 102 atoms): 452 to 557 s each on 16 vCPUs (AMD EPYC)."]}